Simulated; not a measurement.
{"formula": "Ba2CrNpS6", "space_group": "C2/m", "property": "electric field gradients and quadrupole couplings", "method": {"name": "r²SCAN", "program": "dft", "known_error": "In our tests on 74 crystals, none a known magnet or with a U, 83 quadrupole couplings lay typically 10% from the measured ones, but small ones can be far off, and in four salts with nearly degenerate d orbitals Fe's Mössbauer splittings were mostly 1.6 to 3 times too large."}, "notes": ["The gradients are for atoms at rest. Vzz is the tensor's principal value of largest size. A coupling is the size of eQVzz/h, for the isotope's tabulated quadrupole moment Q (Stone, IAEA, INDC(NDS)-0833, 2021). A site's number counts its element's sites in the structure's order.", "Spin–orbit coupling is left out, which can move the gradients at and beside Np. In our tests it moved some heavy elements' by next to nothing, and Bi's in Bi₂Se₃ by over half.", "The gradients are those of the magnetic state, whose order, uneven filling of the orbitals or slight distortion can give a site a gradient or an asymmetry that the structure's symmetry forbids. Where it makes a site's atoms differ, the largest is given. An NQR line leaves out the hyperfine field of that order, which would split it.", "The remaining notes are on the crystal's structure and ground state.", "A partly filled 5f shell has several states in r²SCAN, and a calculation can end in one that is up to 0.1 eV per atom above the lowest, with another gap and another ranking of the magnetic orders.", "The ground state's moments on neptunium are the spins alone, without the orbital moments that spin–orbit coupling brings. The real moments on neptunium, and their order, may be quite different, or they may vanish.", "r²SCAN puts the filled 5f levels of neptunium too high and the empty ones too low, so the real gap may be much wider than r²SCAN's.", "The ground state's two gaps alone don't show whether spin–orbit coupling has inverted the bands.", "With spin–orbit coupling a gap in r²SCAN is usually too narrow, unless the bands are inverted, so it needn't be nearer the real one than the gap without.", "r²SCAN can choose the wrong magnetic order, or give one to a crystal that really has none."], "caution": "Some of these results are doubtful; see the notes after them.", "values": {"sites": {"Ba": {"Vzz_1e21_V_per_m2": -2.66, "asymmetry": 0.8, "isotope": "137Ba", "quadrupole_coupling_size_MHz": 15.2, "highest_NQR_line_MHz": 8.37}, "Cr": {"Vzz_1e21_V_per_m2": 1.13, "asymmetry": 0.2, "isotope": "53Cr", "quadrupole_coupling_size_MHz": 4.1, "highest_NQR_line_MHz": 2.06}, "Np": {"Vzz_1e21_V_per_m2": null}, "S1": {"Vzz_1e21_V_per_m2": 4.49, "asymmetry": 0.38, "Vzz_axis": "towards a neighbouring Cr", "isotope": "33S", "quadrupole_coupling_size_MHz": 7.53, "highest_NQR_line_MHz": 3.85}, "S2": {"Vzz_1e21_V_per_m2": 3.61, "asymmetry": 0.59, "Vzz_axis": "along its bonds to Cr and Np", "isotope": "33S", "quadrupole_coupling_size_MHz": 6.06, "highest_NQR_line_MHz": 3.2}}}, "structure": {"cell": {"a": 12.062, "b": 6.944, "c": 7.096, "beta": 125.63}, "sites": [["Ba", "4i", 0.2528, 0, 0.7563], ["Cr", "2a", 0, 0, 0], ["Np", "2d", 0, 0.5, 0.5], ["S", "4i", 0.2425, 0, 0.2998], ["S", "8j", 0.0323, 0.2412, 0.7929]], "relaxed_in": "r²SCAN", "starting_structure": "a calculated one from the Alexandria database"}, "ground_state": {"method": "r²SCAN", "program": "dft", "energy_above_hull_meV_per_atom": 61, "magnetic_order": "antiferromagnetic"}, "notes_on_the_results": {"notes": ["In 10²¹ V/m², Vzz comes out as +7.27 (asymmetry 0.29) at Np. That isn't given as a value, since the f shell may be partly filled, and this calculation can't be relied on for which of its orbitals are filled.", "By Löwdin's projections, S1's p orbital along the axis of Vzz holds 1.44 electrons, and the two across it 1.58 each on average; S2's p orbital along the axis of Vzz holds 1.46 electrons, and the two across it 1.59 each on average. These counts move charge from anions to cations, so they compare only between sites with like neighbours, and to about 0.03 electron. In our tests an imbalance of under 0.2 electron followed the gradient poorly.", "Where the asymmetry is near 1, Vzz's sign and axis say little."]}, "run_times": {"this_property": ["r²SCAN single point with electric field gradients (20 atoms, 192 k-points, spin-polarised): 7.3 min on 16 vCPUs (Intel Xeon).", "r²SCAN single point (20 atoms, 192 k-points, spin-polarised): 8.6 min on 16 vCPUs (Intel Xeon).", "Together these used 4.2 vCPU-hours."]}}